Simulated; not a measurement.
{"formula": "CaCuScSe3", "space_group": "Cmcm", "property": "phonon spectrum", "method": {"name": "harmonic phonons by finite displacements in r²SCAN", "program": "Our DFT code for the forces and phonopy 4.13 for the interpolation, with our own scripts for the force constants and sums", "known_error": "In our tests of r²SCAN, 11 of 136 crystals with a measured structure had an imaginary mode, and in 7 crystals whose lowest mode was at 20i to 73i cm⁻¹, VASP's lay within 9 cm⁻¹ of it."}, "notes": ["The force constants are from frozen waves at 6 distinct wavevectors, on a superlattice that is at least 7 Å across.", "The LO–TO splitting is from Born charges and ε∞ found by perturbation theory in our DFT code with r²SCAN.", "The optical frequencies at Γ are without the shift of the longitudinal modes.", "The zone's boundary is listed only where a wave doubles the cell.", "The dispersion's lines are in the reciprocal axes of the conventional cell, and run from Γ up to the wave that doubles the primitive cell. A point with * is interpolated, which is least sure for the lowest branches, and can make a real mode imaginary. At ζ = 0 the longitudinal modes have their shift for that direction. On a superlattice under 10 Å across, a low mode with * can be off by half or more, as one was in our test of HfVGe.", "A negative frequency is an imaginary one.", "Wavevectors q are in the reciprocal axes of the conventional cell. After ≡ comes the shortest equivalent one.", "The remaining notes are on the crystal's structure and ground state.", "r²SCAN puts Cu's and Ag's filled d levels too high, so such a compound's gap is typically 0.6 to 1.1 eV too narrow, and can close."], "caution": "Some of these results are doubtful; see the notes after them.", "structure": {"cell": {"a": 3.895, "b": 13.046, "c": 10.174}, "sites": [["Ca", "4c", 0, 0.2429, 0.25], ["Cu", "4c", 0, 0.5257, 0.25], ["Sc", "4a", 0, 0, 0], ["Se", "4c", 0, 0.9144, 0.25], ["Se", "8f", 0, 0.3622, 0.5626]], "relaxed_in": "r²SCAN", "starting_structure": "a calculated one from the Alexandria database"}, "values": {"has_imaginary_modes": true, "most_imaginary_frequency_cm-1": -21, "most_imaginary_at": "q = (1, 0, 0) ≡ (0, 1, 0)", "highest_frequency_cm-1": 283, "optical_frequencies_at_gamma_cm-1": [56, 65, 70, 73, 76, 79, 98, 109, 109, 111, 123, 124, 136, 139, 142, 146, 153, 160, 163, 167, 174, 174, 182, 185, 186, 187, 189, 190, 201, 203, 235, 242, 265], "highest_longitudinal_frequency_at_gamma_cm-1": 283, "frequencies_at_zone_boundary_cm-1": {"q = (1, 0, 0) ≡ (0, 1, 0)": [-21, 56, 65, 67, 68, 70, 76, 77, 77, 88, 91, 101, 107, 119, 132, 133, 134, 135, 145, 148, 161, 163, 169, 173, 178, 184, 185, 190, 192, 192, 193, 193, 228, 238, 263, 280], "q = (0, 0, 1/2)": [23, 23, 40, 40, 65, 65, 76, 76, 94, 94, 116, 116, 117, 117, 128, 128, 141, 141, 148, 148, 165, 165, 166, 166, 185, 185, 188, 188, 192, 192, 202, 202, 233, 233, 263, 263], "q = (1, 0, 1/2) ≡ (0, 1, 1/2)": [55, 55, 63, 63, 69, 69, 69, 69, 79, 79, 112, 112, 116, 116, 119, 119, 138, 138, 140, 140, 161, 161, 166, 166, 186, 186, 191, 191, 193, 193, 195, 195, 231, 231, 274, 274], "q = (1/2, 1/2, 1/2)": [71, 71, 78, 78, 81, 81, 92, 92, 114, 114, 119, 119, 126, 126, 130, 130, 136, 136, 156, 156, 174, 174, 179, 179, 189, 189, 190, 190, 191, 191, 206, 206, 210, 210, 252, 252], "q = (1/2, 1/2, 0)": [72, 72, 74, 76, 79, 85, 87, 92, 96, 115, 118, 126, 128, 130, 130, 130, 134, 141, 156, 163, 163, 174, 177, 180, 181, 184, 189, 189, 195, 197, 206, 209, 211, 212, 236, 263]}, "dispersion_cm-1": {"(ζ, 0, 0)": {"ζ = 0": [0, 0, 0, 56, 65, 70, 73, 76, 79, 98, 109, 109, 111, 123, 124, 136, 139, 142, 145, 153, 160, 163, 174, 174, 181, 182, 185, 186, 187, 189, 201, 203, 235, 242, 265, 270], "ζ = 1/2*": [72, 72, 74, 76, 83, 83, 86, 92, 96, 115, 118, 126, 128, 128, 130, 132, 134, 141, 156, 162, 163, 174, 176, 181, 181, 183, 188, 189, 195, 200, 200, 208, 211, 220, 236, 261], "ζ = 1": [-21, 56, 65, 67, 68, 70, 76, 77, 77, 88, 91, 101, 107, 119, 132, 133, 134, 135, 145, 148, 161, 163, 169, 173, 178, 184, 185, 190, 192, 192, 193, 193, 228, 238, 263, 280]}, "(0, ζ, 0)": {"ζ = 0": [0, 0, 0, 56, 65, 70, 73, 76, 79, 98, 109, 109, 111, 123, 124, 136, 139, 142, 153, 160, 163, 166, 167, 174, 175, 182, 186, 187, 189, 190, 201, 203, 220, 237, 242, 283], "ζ = 1/2*": [2, 35, 53, 60, 65, 69, 73, 73, 77, 96, 100, 102, 108, 122, 129, 132, 138, 139, 148, 161, 163, 163, 167, 173, 177, 180, 185, 189, 189, 191, 197, 198, 225, 238, 254, 282], "ζ = 1": [-21, 56, 65, 67, 68, 70, 76, 77, 77, 88, 91, 101, 107, 119, 132, 133, 134, 135, 145, 148, 161, 163, 169, 173, 178, 184, 185, 190, 192, 192, 193, 193, 228, 238, 263, 280]}, "(0, 0, ζ)": {"ζ = 0": [0, 0, 0, 58, 65, 70, 73, 76, 79, 98, 109, 109, 111, 124, 134, 136, 139, 142, 145, 153, 163, 167, 174, 174, 182, 185, 186, 187, 189, 190, 201, 203, 226, 235, 264, 265], "ζ = 1/8*": [-1, 11, 18, 54, 62, 72, 76, 77, 79, 99, 106, 110, 114, 123, 134, 137, 138, 142, 145, 152, 163, 167, 171, 172, 184, 186, 186, 187, 189, 189, 201, 203, 227, 235, 264, 265], "ζ = 1/4*": [6, 21, 33, 48, 56, 74, 76, 77, 83, 102, 102, 111, 119, 121, 133, 133, 138, 144, 144, 151, 163, 166, 167, 170, 185, 186, 187, 189, 189, 191, 201, 203, 229, 235, 263, 264], "ζ = 1/2": [23, 23, 40, 40, 65, 65, 76, 76, 94, 94, 116, 116, 117, 117, 128, 128, 141, 141, 148, 148, 165, 165, 166, 166, 185, 185, 188, 188, 192, 192, 202, 202, 233, 233, 263, 263]}}, "density_of_states": {"bin_width_cm-1": 20, "percent_of_modes": [0, 1, 2, 13, 8, 9, 13, 9, 9, 19, 8, 4, 3, 2, 0], "percent_imaginary": "<0.1"}, "mean_frequency_cm-1": null, "zero_point_energy_meV_per_atom": null, "vibrational_entropy_J_per_K_mol_atoms": null, "isochoric_heat_capacity_J_per_K_mol_atoms": null}, "ground_state": {"method": "r²SCAN", "program": "our DFT code", "energy_above_hull_meV_per_atom": 8, "magnetic_order": "none"}, "notes_on_the_results": {"notes": ["There are imaginary modes at 1 of the 6 wavevectors that were calculated. The lowest calculated mode is 21i cm⁻¹ at the zone-boundary point q = (1, 0, 0) ≡ (0, 1, 0). It has 58% of its kinetic energy on Se, 19% on Ca and 15% on Sc, and moves the atoms mostly along c. Ca moves furthest. So the crystal would probably distort at 0 K, unless zero-point motion prevents it. Heat can make such a structure stable, which harmonic phonons can't show.", "The sums over the modes don't count as values, since they need every mode to be real. With every imaginary mode taken as a real one of the same size, the sums over the zone give a mean frequency of 146 cm⁻¹, a zero-point energy of 27.2 meV per atom, and at 298 K an entropy of 36.4 and a heat capacity of 23.8 J/(K·mol of atoms).", "The remaining notes are on the crystal's structure and ground state.", "The crystal lies 8 meV per atom above another structure of this formula, one from Alexandria in space group P2_1/m."]}, "run_times": {"this_property": ["Our DFT code, r²SCAN single point (12 atoms, 192 k-points): 41 s on 4 vCPUs (Intel Xeon).", "Our DFT code, r²SCAN single point, 54 runs: from 11 s (12 atoms, 192 k-points) to 1.9 min (24 atoms, 96 k-points) on 16 vCPUs, summing to 56 min.", "Our DFT code, r²SCAN DFPT permittivity and Born charges with their ground state (12 atoms, 96 k-points, 324-point k-mesh for the density and further k-points of its own for the field's response): 2.2 min on 16 vCPUs (Intel Xeon).", "phonopy, phonon spectrum and thermal properties from given force constants (12 atoms): 9 s on 4 vCPUs (Intel Xeon).", "phonopy, phonon density of states from given force constants (12 atoms): 3 s on 4 vCPUs (Intel Xeon).", "phonopy, phonon dispersion from given force constants (12 atoms): 3 s on 4 vCPUs (Intel Xeon).", "Together these used 16 vCPU-hours."]}}